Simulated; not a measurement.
{"formula": "U3Ga5", "space_group": "Cmcm", "property": "electric field gradients and quadrupole couplings", "method": {"name": "r²SCAN", "program": "dft", "known_error": "In our tests on 74 crystals, none a known magnet or with a U, 83 quadrupole couplings lay typically 10% from the measured ones, but small ones can be far off, and in four salts with nearly degenerate d orbitals Fe's Mössbauer splittings were mostly 1.6 to 3 times too large."}, "notes": ["The gradients are for atoms at rest. Vzz is the tensor's principal value of largest size. A coupling is the size of eQVzz/h, for the isotope's tabulated quadrupole moment Q (Stone, IAEA, INDC(NDS)-0833, 2021). A site's number counts its element's sites in the structure's order.", "Spin–orbit coupling is left out, which can move the gradients at and beside U. In our tests it moved some heavy elements' by next to nothing, and Bi's in Bi₂Se₃ by over half.", "The gradients are those of the magnetic state, whose order, uneven filling of the orbitals or slight distortion can give a site a gradient or an asymmetry that the structure's symmetry forbids. Where it makes a site's atoms differ, the largest is given. An NQR line leaves out the hyperfine field of that order, which would split it.", "The remaining notes are on the crystal's structure and ground state.", "A partly filled 5f shell has several states in r²SCAN, and a calculation can end in one that is up to 0.1 eV per atom above the lowest, with another gap and another ranking of the magnetic orders. In our tests, r²SCAN's volumes for metals with moments on uranium ran from 4% too small to 7% too large.", "DFT can miss strong correlation in the 5f bands of uranium, so the real states at the Fermi level may be quite different.", "r²SCAN can give a metal moments that are too large, or that the real one lacks, and can choose the wrong order."], "caution": "The crystal's structure or ground state is in some doubt; see the notes after the results.", "structure": {"cell": {"a": 9.383, "b": 7.833, "c": 9.319}, "sites": [["U", "4c", 0, 0.1131, 0.25], ["U", "8e", 0.2816, 0, 0], ["Ga", "4c", 0, 0.5103, 0.25], ["Ga", "8f", 0, 0.2168, 0.5574], ["Ga", "8g", 0.2068, 0.7699, 0.25]], "relaxed_in": "r²SCAN", "starting_structure": "a calculated one from the Materials Project"}, "values": {"sites": {"U1": {"Vzz_1e21_V_per_m2": null}, "U2": {"Vzz_1e21_V_per_m2": null}, "Ga1": {"Vzz_1e21_V_per_m2": -4.55, "asymmetry": 0.1, "Vzz_axis": "along c", "isotope": "69Ga", "quadrupole_coupling_size_MHz": 18.8, "highest_NQR_line_MHz": 9.42}, "Ga2": {"Vzz_1e21_V_per_m2": 3.91, "asymmetry": 0.57, "Vzz_axis": "at 49° to its shortest bond (to Ga)", "isotope": "69Ga", "quadrupole_coupling_size_MHz": 16.2, "highest_NQR_line_MHz": 8.51}, "Ga3": {"Vzz_1e21_V_per_m2": 5.51, "asymmetry": 0.14, "Vzz_axis": "at 53° to its shortest bond (to Ga)", "isotope": "69Ga", "quadrupole_coupling_size_MHz": 22.8, "highest_NQR_line_MHz": 11.4}}}, "ground_state": {"method": "r²SCAN", "program": "dft", "energy_above_hull_meV_per_atom": 34, "magnetic_order": "antiferromagnetic"}, "notes_on_the_results": {"notes": ["In 10²¹ V/m², Vzz comes out as +11.6 (asymmetry 0.77) at U1 and +3.39 (asymmetry 0.19) at U2. That isn't given as a value, since the f shell may be partly filled, and this calculation can't be relied on for which of its orbitals are filled.", "By Löwdin's projections, Ga1's p orbital along the axis of Vzz holds 0.71 electrons, and the two across it 0.63 each on average; Ga2's p orbital along the axis of Vzz holds 0.64 electrons, and the two across it 0.71 each on average; Ga3's p orbital along the axis of Vzz holds 0.62 electrons, and the two across it 0.73 each on average. These counts move charge from anions to cations, so they compare only between sites with like neighbours, and to about 0.03 electron. In our tests an imbalance of under 0.2 electron followed the gradient poorly.", "The remaining notes are on the crystal's structure and ground state.", "The ground state's moments on uranium are the spins alone, without the orbital moments that spin–orbit coupling brings. The real moments on uranium, and their order, may be quite different, and in many such metals they vanish."]}, "run_times": {"this_property": ["r²SCAN single point with electric field gradients, 2 runs (32 atoms, spin-polarised): 2.8 min (96 k-points) and 4.4 min (160 k-points) on 16 vCPUs (AMD EPYC).", "r²SCAN single point (32 atoms, 128 k-points, spin-polarised): 4.8 min on 16 vCPUs (AMD EPYC).", "Together these used 3.2 vCPU-hours."]}}